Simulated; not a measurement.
{"step": "CH2C* → CHC* + H*", "face": "Ru(10-11)", "about": "Part of a network of reactions for the thermal atomic layer deposition of Ru on itself. The slab was cut from the crystal at rev-vdW-DF2's lattice (a = 2.711, c = 4.276 Å), and is 6.5 Å thick, with its lowest 50% of atoms held. In rev-vdW-DF2 its surface energy is 10% above that of the lowest face that was tried, (0001). In rev-vdW-DF2's tests of this slab with Cl, CO and an adatom, a finer k-mesh than the energies' moved an energy of adsorption by up to 0.02 eV (1.0%), a wider cell (where the site was the same) by 0.008 eV (0.4%), and more held layers by 0.09 eV (4.8%), where the percentages are of those energies' mean size.", "method": "Plane-wave PAW DFT in our DFT code. rev-vdW-DF2 made the structures and vibrations, from starts that learned potentials proposed, and r²SCAN+rVV10, optB88-vdW and RPBE are single points on those structures. optB88-vdW is close kin to rev-vdW-DF2, so their agreement shows little, and RPBE has no dispersion, so it binds large fragments too weakly. A star marks what is adsorbed. Each fragment is alone in its cell on a clean face, where a film that grows is crowded and rough. Energies are electronic, with no zero-point energy unless they say so. The slab is Ru56, with its lowest 28 atoms held, in a cell of 0.93 nm² by 22.5 Å, with a dipole correction. Its k-mesh is 2×2 shifted for structures and 3×3 for energies, which are extrapolated from a Gaussian smearing of 0.2 eV. Each energy had a search for lower electronic states. rev-vdW-DF2's also tested for a magnet, and the other methods have spin only where it found one. Wavenumbers are with the slab held still, so by the reduced mass the stretch of a bond to one of its atoms is too low, by up to about half where that atom is much the lighter. Reactants and products are each at their lowest found, and apart, from runs that aren't among those timed here. Atoms count as bonded within 1.22 times the sum of their covalent radii plus 0.1 Å, and hollows of different stacking aren't told apart.", "search": "The learned potential PET-MAD began 18 scans and 40 guesses with the bonds half made, and refined the lowest, which it also tried at 24 other places. Another learned potential climbed from 32 copies of the lowest tops. DFT tried 3 of the lowest paths, and a lower one may exist. Moves between sites and conformers are taken to be faster than the step. One calculator jumped between all these structures, which is the likely cause of any warning on its trajectory's energy.", "known_errors": ["Against 15 barriers of small molecules on Ru, Rh, Ir and NiAl, derived from measurements (three are those of functionals that match molecular beams, one of them RPBE), the mean absolute error was 0.41 eV (46% of the mean size) in rev-vdW-DF2, 0.50 (55%) in r²SCAN+rVV10, 0.35 (39%) in optB88-vdW and 0.16 (18%) in RPBE. On average rev-vdW-DF2 put the 7 from the gas 0.56 eV (77%) too low, the 5 splittings on the surface 0.29 eV (31%) too low and the 3 recombinations 0.28 eV (22%) too high. In rev-vdW-DF2, 29 differences between them of over 0.2 eV (0.87 on average) were 58% off, and 86% had the right sign. So rev-vdW-DF2 missed our pass mark (0.2 eV and 25%, with differences under 50% off and 85% right in sign). RPBE met it. Trends between faces are barely tested. No measured case had a halogen, a precursor or a large ligand, or was on Mo or a silicide.", "A random 162 steps were searched again on PET-MAD alone, about three times as hard and from another seed. In rev-vdW-DF2 its top was over 0.1 eV lower (about 14% of a typical barrier) in 24, and that much higher in 11. Only 10 of the lower ones were converged saddles that lead to the products, and those were at most 0.5 eV lower.", "As a test of the program alone, VASP made r²SCAN+rVV10 single points on the same structures for 1099 steps of smaller fragments without spin. Its barriers differed from our DFT code's by a mean 0.004 eV (0.6% of their mean size), and by at most 0.03."], "outcome": "The top is a saddle that was converged on DFT's forces, with a negative curvature along its mode. DFT relaxations from its two sides gave the structures before and after it. Those could stop at 0.05 eV/Å, so either may be a shelf and no true minimum.", "top_above_the_reactants_eV": {"rev-vdW-DF2": 0.39, "r²SCAN+rVV10": 0.37, "optB88-vdW": 0.46, "RPBE": 0.46, "range": "0.09 eV, 21% of their mean size (0.09 eV without RPBE)"}, "reaction_energy_eV": {"rev-vdW-DF2": -0.31, "r²SCAN+rVV10": -0.41, "optB88-vdW": -0.2, "RPBE": -0.21, "range": "0.21 eV, 74% of their mean size (0.21 eV without RPBE)", "signs": "agree"}, "rates": {"about": "By transition-state theory, at kT/h over the highest in free energy of the top and the two sides, with no tunnelling, diffusion or count of equivalent paths. Where two fragments meet, a constant is per site, and is to be multiplied by both coverages. The adsorbate's atoms vibrate harmonically on a rigid slab, with imaginary modes and those under 50 cm⁻¹ raised to that, which understates the entropy of what is loosely bound.", "°C": [200, 300, 400], "forward": {"rev-vdW-DF2_zero_point_change_to_the_top_eV": -0.15, "rev-vdW-DF2_prefactor_over_the_top_at_300_°C_per_s": "6.5e+12", "log10_rate_constant_per_s": {"rev-vdW-DF2": [10.2, 10.7, 11.1], "r²SCAN+rVV10": [10.4, 10.9, 11.2], "optB88-vdW": [9.4, 10.0, 10.5], "RPBE": [9.4, 10.1, 10.5], "range": [1.0, 0.9, 0.7], "range_without_RPBE": [1.0, 0.9, 0.7]}}, "backward": {"rev-vdW-DF2_zero_point_change_to_the_top_eV": -0.01, "rev-vdW-DF2_prefactor_over_the_top_at_300_°C_per_s": "9.7e+12", "log10_rate_constant_per_s": {"rev-vdW-DF2": [5.6, 6.9, 7.8], "r²SCAN+rVV10": [4.7, 6.2, 7.2], "optB88-vdW": [6.0, 7.2, 8.1], "RPBE": [5.9, 7.2, 8.1], "range": [1.3, 1.0, 0.9], "range_without_RPBE": [1.3, 1.0, 0.9]}}}, "in_rev-vdW-DF2": {"apart": {"CH2C*": "C to 4 Ru; C to 1 Ru", "CHC*": "C to 4 Ru; C to 2 Ru", "H*": "H to 3 Ru"}, "along_the_path": {"before": {"eV_against_the_top_on_the_structures_mesh": -0.32, "parting_C2–H4_Å": 1.11, "bonded": "C to 4 Ru; C to 2 Ru"}, "top": {"eV_against_the_top_on_the_structures_mesh": 0.0, "parting_C2–H4_Å": 1.52, "bonded": "C to 4 Ru; C to 2 Ru; H to 1 Ru"}, "after": {"eV_against_the_top_on_the_structures_mesh": -0.7, "parting_C2–H4_Å": 2.99, "bonded": "C to 4 Ru; C to 2 Ru; H to 3 Ru"}}, "at_the_top": {"bonds_to_the_slab_Å": {"C1–Ru(s)": [2.06, 2.09, 2.22, 2.26], "C2–Ru(s)": [2.12, 2.17], "H4–Ru(s)": [1.69]}, "own_bonds_Å": {"C1–C2": 1.39, "C2–H3": 1.09}, "bader_charge_e": -0.71, "bader_charges_e": {"C1": -0.5, "C2": -0.27, "H3": 0.12, "H4": -0.05}, "work_function_eV": {"clean": 5.2, "with_it": 4.89}, "d_band_centre_of_the_bonded_atoms_when_clean_eV": -1.38, "largest_move_of_a_slab_atom_Å": 0.12, "wavenumbers_cm-1": "842i 259 312 359 386 434 503 719 1001 1252 1807 3101", "structure_Å": "C1 0.00 0.00 0.90; C2 0.18 1.20 1.57; H3 0.46 1.43 2.60; H4 -0.92 2.26 1.57; Ru(s) 1.26 1.51 -0.22; Ru(s) 1.28 -1.21 -0.23; Ru(s) -1.40 1.54 0.12; Ru(s) -1.39 -1.27 0.06"}}, "run_times": ["a search for a fragment's poses with the learned potential PET-MAD (60 atoms): 131 s on 16 vCPUs (Intel Xeon).", "a search for a step's saddles with the learned potential PET-MAD (60 atoms): 365 s on 16 vCPUs (Intel Xeon).", "rev-vdW-DF2 search for a saddle and its ends in our DFT code, with the learned potential PET-MAD choosing the steps (60 atoms): 484 s on 16 vCPUs (AMD EPYC).", "rev-vdW-DF2 relaxation of a slab in our DFT code (56 atoms): 27 s on 16 vCPUs (AMD EPYC).", "rev-vdW-DF2 single point on a slab in our DFT code, with a search for lower electronic states, 3 runs (56 to 60 atoms): 19 to 531 s each on 16 vCPUs (AMD EPYC, Intel Xeon).", "r²SCAN+rVV10 single point on a slab in our DFT code, with a search for lower electronic states, 2 runs (56 to 60 atoms): 134 to 284 s each on 16 vCPUs (AMD EPYC, Intel Xeon).", "optB88-vdW single point on a slab in our DFT code, with a search for lower electronic states, 2 runs (56 to 60 atoms): 45 to 49 s each on 16 vCPUs (AMD EPYC).", "RPBE single point on a slab in our DFT code, with a search for lower electronic states, 2 runs (56 to 60 atoms): 63 to 65 s each on 16 vCPUs (Intel Xeon).", "searches for saddles and their ends with a learned potential, and not DFT (60 atoms): 14 s on one shared H100.", "rev-vdW-DF2 force constants of an adsorbate by finite differences in our DFT code (60 atoms): 288 s on 16 vCPUs (AMD EPYC)."]}